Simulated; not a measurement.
{"formula": "Bi2NpO6", "space_group": "Pnnm", "property": "magnetic ordering temperature, exchange couplings and magnons", "method": {"name": "r²SCAN+U (U = 1 eV on Np) fit to collinear orders' energies, with a classical Monte Carlo", "program": "The DFT code and UppASD 6.0.2", "known_error": "Our tests had too few crystals with such spins to give its error."}, "notes": ["These values belong to the calculated collinear order, which may well not be the real one, and another order would have others.", "The couplings are from the energies of collinear orders, with the relaxed crystal held. 11 runs were made, in cells of up to 36 atoms. The k-meshes have 16 to 36 points.", "The Curie–Weiss temperature is much rougher than an ordering temperature, and can have the wrong sign where couplings compete.", "With the same couplings, quantum spins S would have mean-field and Curie–Weiss temperatures (S + 1)/S times as large as these classical ones.", "With a U the couplings and magnons may still be too strong. Classical spins order too low, which can hide that in the temperature.", "The remaining notes are on the crystal's structure and ground state.", "The ground state's moments on neptunium are the spins alone, without the orbital moments that spin–orbit coupling brings. The real moments on neptunium, and their order, may be quite different, or they may vanish.", "With spin–orbit coupling a gap in r²SCAN+U is usually too narrow, so it needn't be nearer the real one than the gap without.", "r²SCAN+U can choose the wrong magnetic order, or give one to a crystal that really has none."], "caution": "The crystal's structure or ground state is in some doubt; see the notes after the results.", "structure": {"cell": {"a": 4.95, "b": 6.065, "c": 10.183}, "sites": [["Bi", "4e", 0, 0, 0.203], ["Np", "2c", 0, 0.5, 0], ["O", "4g", 0.2126, 0.2505, 0], ["O", "8h", 0.231, 0.659, 0.1611]], "relaxed_in": "r²SCAN+U (U = 1 eV on Np)", "starting_structure": "a calculated one from the Open Quantum Materials Database"}, "values": {"curie_temperature_K": null}, "ground_state": {"method": "r²SCAN+U", "program": "dft", "energy_above_hull_meV_per_atom": 65, "magnetic_order": "ferromagnetic", "kind_of_order_is_decided_in_this_method": false}, "notes_on_the_results": {"notes": ["Because of the f moments of Np, none of the figures below is given as a value.", "They are fitted to E = −Σ J e·e over pairs of unit vectors, so a positive J favours parallel spins. There are 4 couplings, out to 7.8 Å, which take in those of longer bonds. The fit has no separate term for one bond within that reach, at 7.83 Å, so its coupling is either missing or taken in by others. The fit misses the energies by 0.00 meV per spin, where those energies span 0.35 meV per spin. The spins are Np 1.0 μB, by the orders' net moments. Spin–orbit coupling is left out, and the functional describes the f moments of Np badly, so what follows may be far from the truth. One of the orders lies 0.08 meV per spin below the calculated order.", "The chief couplings in meV, each with the first atom's number of such neighbours: Np–Np −0.10 (2 at 4.95 Å), −0.01 (2 at 6.06 Å), +0.03 (8 at 6.42 Å), 0.00 (2 at 7.83 Å).", "All of one atom's couplings add up to: Np +0.05 meV.", "Cooled in UppASD, the model ends in a spiral with a period of about 13 Å, 0.09 meV per spin below this order. That gain is 78.7% of the cooled state's energy. In that state the Np–Np pairs at 4.95 Å that are parallel in this order have a mean cosine of −0.77, and the Np–Np pairs at 6.42 Å that are parallel in this order have a mean cosine of +0.34.", "In a classical Monte Carlo (UppASD) the cooled state orders at 0.30 K, against 0.89 K in mean field. That state isn't the collinear order that was calculated. The Curie–Weiss temperature is +0.19 K for these classical spins.", "The remaining notes are on the crystal's structure and ground state.", "The crystal lies 65 meV per atom above another structure of this formula, one built by analogy with a form of Bi₂MoO₆, in space group Pca2_1.", "The magnetic order is undecided, since the lowest states are too close to rank with confidence.", "The gap depends on the order: in r²SCAN+U and on the same k-points, another state, with opposed spins and no net moment, has a gap that is 0.10 eV wider."]}, "run_times": {"this_property": ["r²SCAN+U single point, 4 runs (36 atoms, 16 k-points, spin-polarised): 26 to 54 s each on 16 vCPUs (Intel Xeon), summing to 3.1 min.", "r²SCAN+U single point, 7 runs (spin-polarised): from 51 s (18 atoms, 36 k-points) to 3.2 min (36 atoms, 16 k-points) on 4 vCPUs (Intel Xeon), summing to 15 min.", "UppASD, classical Heisenberg Monte Carlo temperature scan with the model's ground state (2 spins and 14 couplings per cell, supercells of some thousands of spins): 33 s on 16 vCPUs (AMD EPYC).", "Together these used 2.0 vCPU-hours."]}}